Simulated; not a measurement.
{"material": "WSiGeN₄ (N–Ge–N–W–N–Si–N from the bottom) on MoSi₂N₄, antiparallel", "series": ["One layer on MoSi₂N₄, antiparallel, on a common lattice: the upper layer changes", "WSiGeN₄ (N–Ge–N–W–N–Si–N from the bottom) on one layer, antiparallel, on a common lattice: the lower layer changes"], "method": "Plane-wave PAW DFT in VASP, with static nuclei and a dipole correction, for a free-standing stack. It's relaxed in r²SCAN+rVV10 at 550 eV and 15×15 k-points, and again in each of rev-vdW-DF2, optB86b-vdW and LDA, on that method's own lattice. The layers are strained to one lattice, at which their tensions cancel, so there is no moiré. HSE06-D3(BJ) gives single points on the r²SCAN+rVV10 structures, at 450 eV and 6×6 k-points. Levels are generalised Kohn–Sham ones, on the mesh and the lines of symmetry, or for HSE06 on its mesh and at the main method's edges and valleys. Spin–orbit coupling is left out unless it's named, and starts with spin were tried in r²SCAN+rVV10. Each layer's type of structure is assumed, and it may never have been made in that form. The whole upper layer is shifted along the cell's long diagonal, and at each shift only its mean place in the plane is held. Each stacking keeps its symmetry, which in the hollows is threefold. Barriers and stresses are read from a Fourier series through those energies and slopes. Real bilayers switch by moving their walls, so the barrier gives no coercive field. The FFT grids are set by hand, so that compared runs share them, and VASP warns wherever one is under its accurate size.", "definitions": "In the eclipsed stacking the facing anions lie over each other, and the hollow ones are a third and two thirds of the cell's long diagonal from it. A stacking's letters are its planes' sites from the bottom, with capitals for the anions and a space between layers. Two layers are parallel if the sites run the same way from the first plane of each to its second. The binding energy is against the layers alone on the same lattice, per area of one interface, and a spacing is between the facing planes of atoms. The potential's step is the electrostatic potential in the vacuum above less that below, and so is positive where the dipole points up. An electron's vacuum level is that much higher below than above. The polarisation is the dipole per area, which is ε₀ times the step. The moved electrons are those that cross the middle of a gap as the layers are put together.", "known_errors": ["Against measurements, r²SCAN+rVV10's mean absolute error, as a share of their mean, is 16% for the steps of BN's and four dichalcogenides' parallel stacks of 2 to 6 layers (chiefly Wang et al., arXiv:2108.07659, and Cao et al., arXiv:2407.20303; 14 values, mostly too low; 18% in changes between like cases, with 13 of 16 the right way; mark met); 2.8% for a BN bilayer's steps up to 1.7 GPa (arXiv:2609.30491; 5 values, mostly too high; 13% in changes between like cases, with 10 of 10 the right way; mark met); 6% for the splittings at K between the layers of WSe₂ (2 values; 36% in changes between like cases, with 1 of 1 the right way; mark met); 7% for bilayers' shear modes (10 values, mostly too low; 29% in changes between like cases, with 4 of 4 the right way; mark met); 6% for their breathing modes (7 values, mostly too low; 48% in changes between like cases, with 5 of 5 the right way; mark met); 51% for a shear wall's width in WS₂ (Weston et al., arXiv:1911.12664, who don't define it; 1 value, too high; mark missed); 0.3% for hexagonal layers' lattice constants, against their bulk crystals' (11 values, mostly too high; 2.2% in changes between like cases, with 53 of 53 the right way; mark met); 1.6% for the distances between layers' middles, against their bulk crystals' (13 values, mostly too high; 3.4% in changes between like cases, with 67 of 67 the right way; mark met). The marks are our own, and were set beforehand.", "Barriers and binding energies weren't checked against measurements. In an early sample of these bilayers, the bridge's energy differs from the RPA's by 6% (40 cases, and 30% at worst) in r²SCAN+rVV10, and by 77% (40 cases, mostly above, and 124% at worst) in HSE06-D3(BJ). Neither the RPA nor HSE06-D3(BJ) has its own spacings, on which that energy depends steeply.", "The LDA has no long-range dispersion. Its binding energies in an early sample of bilayers differ from r²SCAN+rVV10's by 34% (144 cases, mostly below, and 50% at worst).", "In an early sample, Quantum ESPRESSO differs from VASP by 7% (47 cases, mostly below, and at worst −9.9 against +1.9 mV) in the step, and 11% (56 cases, mostly below, and 18% at worst) in the bridge's energy. Each such percentage is the sum of the differences' sizes over the sum of the values'. A later case can differ by more than the sample's worst.", "A Janus layer's own step differs between the codes through Quantum ESPRESSO's potentials, which were made for PBE. In one MoSSe layer its step is 11% under VASP's with PseudoDojo's and 5% over with SG15's, while harder potentials move VASP's by under 2%.", "Band edges and gaps weren't checked against measurements. These methods' gaps, HSE06's included, are usually under a free layer's quasiparticle gap."], "layers_from_the_bottom": [{"layer": "MoSi₂N₄", "structure": "of MoSi₂N₄'s type", "r²SCAN+rVV10": {"own_lattice_constant_A": 2.891, "strain_percent": 0.9, "size_of_its_own_step_V": 0.0}}, {"layer": "WSiGeN₄ (N–Ge–N–W–N–Si–N from the bottom)", "structure": "of MoSi₂N₄'s type", "r²SCAN+rVV10": {"own_lattice_constant_A": 2.945, "strain_percent": -0.94, "size_of_its_own_step_V": 0.557}}], "symmetry": "The two hollow stackings aren't related by symmetry, so they can differ in energy, and their dipoles needn't be opposite.", "lattice_constant_A": {"r²SCAN+rVV10": 2.917, "rev-vdW-DF2": 2.93, "optB86b-vdW": 2.929, "LDA": 2.905}, "binding_energy_in_the_lower_hollow_meV_per_A2": {"r²SCAN+rVV10": 29.56, "LDA": 12.28}, "stackings": {"first hollow": {"sites": "AbBcBbA BaAcAaB", "spacing_A": {"r²SCAN+rVV10": 2.843, "rev-vdW-DF2": 2.859, "optB86b-vdW": 2.844, "LDA": 2.802}, "potential's_step_mV": {"r²SCAN+rVV10": 618.9, "rev-vdW-DF2": 616.3, "optB86b-vdW": 612.0, "LDA": 623.3, "HSE06-D3(BJ)": 631.8}, "upward_force_left_on_the_upper_layer_eV_per_A_per_cell": {"HSE06-D3(BJ)": -0.076}, "electrons_moved_up_1e12_per_cm2": {"r²SCAN+rVV10": [-1.45]}, "shear_mode_of_rigid_layers_per_cm": {"r²SCAN+rVV10": 22.4, "rev-vdW-DF2": 20.9, "optB86b-vdW": 21.3, "LDA": 22.5}, "breathing_mode_of_rigid_layers_per_cm": {"r²SCAN+rVV10": 32.7, "rev-vdW-DF2": 30.5, "optB86b-vdW": 31.1, "LDA": 29.2}, "gap_eV": {"r²SCAN+rVV10": 1.654, "rev-vdW-DF2": 1.466, "rev-vdW-DF2 with spin–orbit coupling": 1.424, "optB86b-vdW": 1.476, "LDA": 1.426, "HSE06": 2.141}, "valence_and_conduction_edges_against_the_vacuum_above_eV": {"r²SCAN+rVV10": [-4.746, -3.092], "rev-vdW-DF2": [-4.862, -3.396], "rev-vdW-DF2 with spin–orbit coupling": [-4.864, -3.439], "optB86b-vdW": [-4.827, -3.351], "LDA": [-4.819, -3.393], "HSE06": [-5.131, -2.99]}, "their_places": {"r²SCAN+rVV10": ["Γ, with 96% and 4% on the layers from the bottom", "K, with 0% and 100% on the layers from the bottom"], "rev-vdW-DF2 with spin–orbit coupling": ["Γ, with 96% and 4% on the layers from the bottom", "K, with 0% and 100% on the layers from the bottom"], "HSE06": ["Γ, with 95% and 5% on the layers from the bottom", "K, with 100% and 0% on the layers from the bottom"]}}, "second hollow": {"sites": "AbBcBbA CbBaBbC", "energy_over_the_first_hollow_meV_per_cell": {"r²SCAN+rVV10": 39.09, "rev-vdW-DF2": 34.84, "optB86b-vdW": 35.14, "LDA": 38.97, "HSE06-D3(BJ)": 54.82}, "spacing_A": {"r²SCAN+rVV10": 3.031, "rev-vdW-DF2": 3.059, "optB86b-vdW": 3.044, "LDA": 3.098}, "potential's_step_mV": {"r²SCAN+rVV10": 536.8, "rev-vdW-DF2": 531.5, "optB86b-vdW": 525.6, "LDA": 522.7, "HSE06-D3(BJ)": 550.0}, "upward_force_left_on_the_upper_layer_eV_per_A_per_cell": {"HSE06-D3(BJ)": -0.056}, "electrons_moved_up_1e12_per_cm2": {"r²SCAN+rVV10": [0.54]}, "shear_mode_of_rigid_layers_per_cm": {"r²SCAN+rVV10": 10.2, "rev-vdW-DF2": 9.1, "optB86b-vdW": 9.5, "LDA": 7.1}, "breathing_mode_of_rigid_layers_per_cm": {"r²SCAN+rVV10": 28.9, "rev-vdW-DF2": 26.8, "optB86b-vdW": 27.4, "LDA": 21.6}, "gap_eV": {"r²SCAN+rVV10": 1.69, "rev-vdW-DF2": 1.538, "rev-vdW-DF2 with spin–orbit coupling": 1.515, "optB86b-vdW": 1.542, "LDA": 1.523, "HSE06": 2.145}, "valence_and_conduction_edges_against_the_vacuum_above_eV": {"r²SCAN+rVV10": [-4.833, -3.143], "rev-vdW-DF2": [-4.952, -3.414], "rev-vdW-DF2 with spin–orbit coupling": [-4.954, -3.439], "optB86b-vdW": [-4.919, -3.377], "LDA": [-4.93, -3.406], "HSE06": [-5.217, -3.072]}, "their_places": {"r²SCAN+rVV10": ["Γ, with 96% and 4% on the layers from the bottom", "K, with 100% and 0% on the layers from the bottom"], "rev-vdW-DF2 with spin–orbit coupling": ["Γ, with 96% and 4% on the layers from the bottom", "K, with 0% and 100% on the layers from the bottom"], "HSE06": ["Γ, with 94% and 6% on the layers from the bottom", "K, with 100% and 0% on the layers from the bottom"]}}, "bridge": {"sites": "midway between the hollows", "energy_over_the_first_hollow_meV_per_cell": {"r²SCAN+rVV10": 33.84, "LDA": 32.06, "HSE06-D3(BJ)": 46.89}, "spacing_A": {"r²SCAN+rVV10": 3.02, "LDA": 3.04}, "potential's_step_mV": {"r²SCAN+rVV10": 563.0, "LDA": 549.2, "HSE06-D3(BJ)": 575.7}, "upward_force_left_on_the_upper_layer_eV_per_A_per_cell": {"HSE06-D3(BJ)": -0.063}}, "eclipsed": {"sites": "AbBcBbA AcCbCcA", "energy_over_the_first_hollow_meV_per_cell": {"r²SCAN+rVV10": 85.17, "rev-vdW-DF2": 72.0, "optB86b-vdW": 74.74, "LDA": 62.98, "HSE06-D3(BJ)": 114.88}, "spacing_A": {"r²SCAN+rVV10": 3.411, "rev-vdW-DF2": 3.424, "optB86b-vdW": 3.409, "LDA": 3.551}, "potential's_step_mV": {"r²SCAN+rVV10": 548.3, "rev-vdW-DF2": 541.3, "optB86b-vdW": 535.9, "LDA": 533.3, "HSE06-D3(BJ)": 560.5}, "upward_force_left_on_the_upper_layer_eV_per_A_per_cell": {"HSE06-D3(BJ)": -0.055}}}, "sliding_between_the_hollows": {"change_in_the_step_from_the_first_to_the_second_mV": {"r²SCAN+rVV10": -82.1, "rev-vdW-DF2": -84.8, "optB86b-vdW": -86.3, "LDA": -100.5, "HSE06-D3(BJ)": -81.7}, "half_the_change_in_polarisation_pC_per_m": {"r²SCAN+rVV10": 0.364, "rev-vdW-DF2": 0.376, "optB86b-vdW": 0.382, "LDA": 0.445, "HSE06-D3(BJ)": 0.362}, "methods_agree_on_that_change's_sign": "yes", "methods_agree_on_the_lower_hollow": "yes", "barrier_from_the_lower_hollow_meV_per_cell": {"r²SCAN+rVV10": 40.38, "LDA": 39.31}, "barrier_from_the_lower_hollow_meV_per_A2": {"r²SCAN+rVV10": 5.48, "LDA": 5.379}, "barrier_from_the_higher_hollow_meV_per_cell": {"r²SCAN+rVV10": 1.28, "LDA": 0.34}, "largest_shear_stress_out_of_the_lower_hollow_MPa": {"r²SCAN+rVV10": 1161.0, "rev-vdW-DF2": 1009.0, "optB86b-vdW": 1032.0, "LDA": 1129.0}}, "r²SCAN+rVV10_along_the_long_diagonal": {"shift_from_the_eclipsed_stacking_A": [0.0, 0.842, 1.684, 2.105, 2.526, 2.947, 3.368, 4.21], "energy_meV_per_cell": [85.17, 55.05, 0.0, 14.45, 33.84, 40.36, 39.09, 62.84], "spacing_A": [3.411, 3.153, 2.843, 2.917, 3.02, 3.041, 3.031, 3.213], "potential's_step_mV": [548.3, 561.3, 618.9, 596.4, 563.0, 543.3, 536.8, 545.8]}, "r²SCAN+rVV10_structure_in_the_first_hollow": {"cell_A": [[2.5262, -1.4585, 0.0], [2.5262, 1.4585, 0.0], [0.0, 0.0, 32.0]], "fractional_positions": {"N": "0.0000 0.0000 0.2351; 0.3333 0.3333 0.3045; 0.3333 0.3333 0.3819; 0.0000 0.0000 0.4512; 0.3333 0.3333 0.5400; 0.0000 0.0000 0.6177; 0.0000 0.0000 0.6956; 0.3333 0.3333 0.7649", "Si": "0.3333 0.3333 0.2502; 0.3333 0.3333 0.4362; 0.0000 0.0000 0.7498", "Mo": "0.6667 0.6667 0.3432", "Ge": "0.0000 0.0000 0.5599", "W": "0.6667 0.6667 0.6566"}}, "run_times": ["r²SCAN+rVV10 relaxation in VASP, 15 runs (7 to 14 atoms): 118 to 1,282 s each on 16 vCPUs (AMD EPYC, Intel Xeon).", "r²SCAN+rVV10 relaxation in VASP, 7 runs (14 atoms): 609 to 2,038 s each on 32 vCPUs (AMD EPYC, Intel Xeon).", "r²SCAN+rVV10 single point and bands in VASP, 2 runs (14 atoms): 273 to 319 s each on 32 vCPUs (AMD EPYC).", "r²SCAN+rVV10 single points in VASP, 2 runs (14 atoms): 1,280 to 1,601 s each on 16 vCPUs (AMD EPYC, Intel Xeon).", "rev-vdW-DF2 relaxation in VASP, 6 runs (7 atoms): 123 to 334 s each on 8 vCPUs (AMD EPYC).", "rev-vdW-DF2 relaxation in VASP, 12 runs (7 to 14 atoms): 178 to 1,106 s each on 16 vCPUs (AMD EPYC, Intel Xeon).", "rev-vdW-DF2 single point and bands in VASP, 2 runs (14 atoms): 161 to 191 s each on 32 vCPUs (AMD EPYC).", "rev-vdW-DF2 single point and bands with spin–orbit coupling in VASP, 2 runs (14 atoms): 1,002 to 1,118 s each on 32 vCPUs (AMD EPYC, Intel Xeon).", "rev-vdW-DF2 single points in VASP, 2 runs (14 atoms): 697 to 776 s each on 16 vCPUs (AMD EPYC, Intel Xeon).", "optB86b-vdW relaxation in VASP, 6 runs (7 atoms): 128 to 427 s each on 8 vCPUs (AMD EPYC).", "optB86b-vdW relaxation in VASP, 12 runs (7 to 14 atoms): 184 to 1,111 s each on 16 vCPUs (AMD EPYC, Intel Xeon).", "optB86b-vdW single point and bands in VASP, 2 runs (14 atoms): 170 to 181 s each on 32 vCPUs (AMD EPYC).", "optB86b-vdW single points in VASP, 2 runs (14 atoms): 606 to 742 s each on 16 vCPUs (AMD EPYC).", "LDA relaxation in VASP, 6 runs (7 atoms): 62 to 341 s each on 8 vCPUs (AMD EPYC).", "LDA relaxation in VASP, 12 runs (7 to 14 atoms): 165 to 1,725 s each on 16 vCPUs (AMD EPYC, Intel Xeon).", "LDA single point and bands in VASP, 2 runs (14 atoms): 148 to 175 s each on 32 vCPUs (AMD EPYC).", "LDA single points in VASP, 2 runs (14 atoms): 555 to 606 s each on 16 vCPUs (Intel Xeon).", "HSE06-D3(BJ) single point in VASP, 4 runs (14 atoms): 851 to 1,789 s each on 32 vCPUs (AMD EPYC).", "r²SCAN+rVV10 single points with spin in VASP, 2 runs (14 atoms): 930 to 1,385 s each on 16 vCPUs (AMD EPYC).", "r²SCAN+rVV10 single points of the layers, together and alone, in VASP, 2 runs (14 atoms): 429 to 610 s each on 16 vCPUs (AMD EPYC)."]}